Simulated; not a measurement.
{"material": "amorphous Fe₆₄Si₁₉Zr₁₇", "nominal_atomic_percent": {"Fe": 64.0, "Si": 19.0, "Zr": 17.0}, "how_its_cells_were_made": "The learned potential PET-OMat-S 1.0 cooled 4 melts of about 100 atoms (starting temperature 1900 to 2000 K) at 21 to 22 K/ps, with its pressure corrected to DFT's, to 45% of their starting temperature, and then to 300 K in a few ps. VASP, in r²SCAN at one k-point, with collinear spin from a ferromagnetic start, then relaxed each glass's atoms and volume at 0 K. So fast a quench leaves more disorder than a real glass has, and the composition may really crystallise or unmix.", "cell": "Number 2 of 4. One cell's values scatter about the glass's.", "atoms_in_the_cell": {"Fe": 64, "Si": 19, "Zr": 17}, "structure": {"method": "A learned potential's quench, relaxed in r²SCAN by VASP.", "cubic_cell_side_angstrom": 11.131, "positions_angstrom": {"Fe": [[4.11, 10.85, 6.81], [0.38, 7.88, 0.49], [9.35, 8.85, 10.86], [2.63, 4.19, 0.13], [0.71, 5.49, 10.26], [0.01, 6.95, 3.24], [1.09, 5.03, 4.44], [0.83, 5.58, 1.45], [10.72, 0.98, 8.05], [2.43, 8.7, 0.95], [7.2, 1.62, 1.29], [3.29, 0.58, 9.2], [6.3, 4.4, 4.68], [3.9, 10.34, 11.04], [7.05, 3.04, 8.54], [6.49, 10.24, 0.32], [4.27, 3.96, 3.27], [8.14, 1.1, 7.63], [10.05, 7.07, 5.52], [10.43, 4.43, 2.82], [8.05, 6.92, 9.96], [0.22, 2.53, 3.87], [2.69, 10.79, 2.01], [5.81, 1.93, 3.57], [9.63, 6.07, 0.83], [5.5, 1.12, 10.48], [8.68, 3.76, 1.23], [3.72, 5.41, 5.13], [0.51, 8.45, 6.88], [5.53, 6.14, 3.05], [7.14, 5.74, 0.71], [2.68, 4.2, 7.0], [4.8, 5.67, 7.61], [8.93, 10.71, 9.2], [2.01, 3.54, 2.35], [2.51, 1.66, 7.21], [9.63, 3.14, 7.63], [7.5, 2.77, 6.14], [6.74, 3.42, 10.96], [0.17, 9.91, 2.19], [5.83, 9.38, 5.58], [7.13, 9.98, 7.48], [0.15, 9.15, 4.51], [4.43, 10.87, 4.24], [8.8, 1.9, 10.15], [2.79, 6.75, 6.9], [2.77, 1.69, 0.35], [2.28, 8.99, 3.43], [5.85, 6.59, 5.58], [10.85, 9.42, 8.9], [7.36, 8.08, 1.33], [5.71, 1.04, 8.05], [3.29, 1.67, 3.13], [4.8, 5.14, 0.75], [9.06, 8.04, 8.01], [9.8, 1.32, 1.83], [8.97, 8.68, 4.05], [0.65, 2.99, 6.35], [4.12, 7.89, 4.63], [6.53, 7.5, 8.03], [4.68, 2.75, 1.19], [5.24, 9.96, 9.04], [2.6, 9.2, 5.97], [9.89, 1.68, 5.81]], "Si": [[9.63, 8.19, 1.96], [10.12, 0.17, 3.86], [7.8, 7.93, 5.98], [1.57, 7.26, 5.03], [7.34, 9.04, 9.65], [10.48, 7.15, 9.62], [6.41, 5.31, 9.42], [2.63, 6.56, 0.02], [6.66, 8.07, 3.78], [1.0, 1.16, 2.12], [6.5, 3.95, 2.25], [6.55, 0.56, 5.63], [5.02, 0.47, 1.78], [9.99, 4.28, 5.34], [8.8, 11.01, 0.46], [1.51, 10.65, 7.74], [2.68, 5.51, 8.96], [2.44, 3.13, 4.82], [4.49, 8.3, 7.28]], "Zr": [[1.24, 3.04, 9.02], [7.91, 5.33, 6.96], [4.74, 8.95, 2.19], [1.59, 0.37, 4.95], [0.02, 3.12, 0.53], [9.51, 10.17, 6.31], [2.32, 8.41, 9.15], [8.33, 5.9, 3.47], [0.26, 5.66, 7.42], [9.18, 4.63, 9.77], [7.46, 10.64, 3.02], [5.12, 7.57, 10.51], [4.39, 3.31, 9.38], [0.79, 10.96, 10.76], [8.47, 2.56, 3.69], [2.9, 6.39, 2.69], [4.79, 2.74, 6.07]]}}, "density": {"method": "The volume that VASP's r²SCAN gave after the learned potential's quench.", "known_error": "Against 31 measured amorphous metals it was 3% high on average, and its root-mean-square error in a change was 9%.", "g_per_cm3": 6.81}}